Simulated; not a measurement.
{"formula": "HoBe13", "space_group": "Fm-3c", "property": "vacancy", "of": {"defect": "Be vacancy", "site": ["Be", "8b", 0, 0, 0], "charge": 0}, "method": {"name": "r²SCAN supercell, relaxed in a fixed cell", "program": "our DFT code", "known_error": "In 25 pure metals the vacancy's energy was 0.3 eV from the measured one on average and up to 1.1 eV off; no alloy or metallic compound was checked, and of magnetic compounds only two oxides, whose O vacancies were 0.3 and 0.9 eV too high."}, "notes": ["It is in a supercell of 112 atoms that repeats every 10.2 Å.", "Its cell was run without spin, so no moment was looked for.", "The 4f electrons of Ho are held in the core, so their moments are left out, and their number can't change beside a vacancy.", "In the compound the chemical potential of Be is at most its element's, and wherever it is lower, the vacancy costs less by as much.", "An element's sites are numbered in the order in which the structure lists them.", "The remaining notes are on the crystal's structure and ground state.", "Ho is calculated as trivalent, with its 4f electrons held in the core, so their moment and levels are left out. Its PAW file is pslibrary's, regenerated with an added f projector that was set by agreement with VASP."], "values": {"formation_energy_with_its_atom_put_in_its_element_eV": 0.94, "the_same_with_no_atom_moved_eV": 1.02, "element_as": "hcp Be (space group P6_3/mmc)", "change_of_net_moment_without_4f_moments_muB": null}, "structure": {"cell": {"a": 10.161}, "sites": [["Ho", "8a", 0.25, 0.25, 0.25], ["Be", "8b", 0, 0, 0], ["Be", "96i", 0, 0.1141, 0.1766]], "relaxed_in": "r²SCAN", "starting_structure": "a calculated one from the Materials Project"}, "ground_state": {"method": "r²SCAN", "program": "our DFT code", "energy_above_hull_meV_per_atom": 0, "magnetic_order_without_4f_moments": "none"}, "notes_on_the_results": {"notes": ["Of the sites that DFT relaxed, the cheapest is Be1.", "Relaxing moves the nearest atoms: 12 Be by 0.01 Å outwards.", "A learned potential (PET-OMat) gave DFT its first guesses, and found no other low minimum by pushing the atoms around this vacancy. Also relaxed: Be2, 1.00 eV higher (its largest move is Be's 0.09 Å). That comparison is only on the relaxation's coarser k-points."]}, "run_times": {"this_property": ["Choice of a supercell: 1 s on 16 vCPUs (AMD EPYC).", "The learned potential PET-OMat, relaxations of a supercell with a vacancy (111 atoms, 2 defect positions): 34 s on 16 vCPUs (Intel Xeon).", "Our DFT code, r²SCAN relaxation in a fixed cell, 3 runs (3×3×3 k-mesh, 4 steps): from 22 s to 57 s (both of those: 111 atoms) on 16 vCPUs (Intel Xeon), summing to 1.8 min.", "Our DFT code, r²SCAN single point, 4 runs: from 5 s (28 atoms, 8×8×8 k-mesh) to 32 s (111 atoms, 128 k-points) on 16 vCPUs (Intel Xeon), summing to 73 s.", "Our DFT code, r²SCAN single point (28 atoms, 108 k-points): 10 s on 4 vCPUs (Intel Xeon).", "Together these used 58 vCPU-minutes.", "Its runs, timed or not, include those on the perfect crystal, but not any shared ones behind its element's energy."]}}